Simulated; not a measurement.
{"formula": "La2GaSi3", "space_group": "Imm2", "property": "optical response and colour of a metal", "method": {"name": "r²SCAN", "program": "dft", "known_error": "In our tests on 21 metals, its reflectance near 633 nm missed the measured one by 4 percentage points in the median, but by 19 to 28 in copper, TiN and AuAl₂, and in an earlier test by 38 in VN."}, "notes": ["The spectrum is that of independent particles, without local fields or spin–orbit coupling. The free electrons' damping isn't calculated, but taken as 0.1 eV. The transitions between bands are smeared by 0.1 eV, and their lifetimes, which would smooth peaks and dips, are left out.", "A reflectance is a flat surface's at normal incidence, and the colour is that of its mirror reflection in daylight. They and ε are means over polarisations. The film is free-standing and has that mean ε, and the sunlight is AM1.5G. The sphere is far smaller than the wavelength, and a value for a range is a mean over photon energy. The dip is the lowest clear local minimum from 390 to 750 nm, and its place is only rough.", "r²SCAN misplaces the f levels of La, so the transitions from or to them are unreliable.", "The lowest plasmon is taken as the first energy at which ε₁ rises through zero with an ε₂ under 2, or under 5 if that zero is sharp. The strongest peak of energy loss can lie far higher. Over 8 eV ε₁ often grazes zero, so the plasmon can be many eV wide, and another zero could have counted. Its energy hasn't been tested against measurement."], "values": {"unscreened_plasma_energy_of_free_electrons_eV": 4.27, "least_unscreened_plasma_energy_over_polarisations_eV": 3.77, "polarisation_of_plasmon_and_onset": "along b", "lowest_plasmon_eV": 14.14, "interband_onset_eV": null, "reflectance_percent": {"450 nm": 46, "550 nm": 49, "633 nm": 52, "650 nm": 52}, "permittivity_at_633_nm": {"ε1": -0.57, "ε2": 17}, "dip_in_reflectance": {"wavelength_nm": 450, "reflectance_percent": 46}, "interband_ε2": {"0.5 eV": 62, "0.75 eV": 29, "1 eV": 29, "1.25 eV": 25, "1.5 eV": 21, "2 eV": 16, "3 eV": 15, "5 eV": 8.7}, "plasmonic_quality_−ε1/ε2_at_633_nm": 0.03, "colour_CIELAB": {"L*": 76, "a*": 1, "b*": 4, "C*": 4}, "sunlight_absorbed_by_an_opaque_piece_percent": 43, "daylight_through_a_10_nm_film_percent": 29, "width_of_hyperbolic_range_eV": 0.0, "absorption_of_a_small_sphere_in_water_um2_per_um3": {"400 to 700 nm": 16, "700 to 1350 nm": 6.1}, "mean_interband_ε2_from_800_to_2500_nm": 30}, "structure": {"cell": {"a": 4.333, "b": 4.387, "c": 13.997}, "sites": [["La", "2a", 0, 0, 0], ["La", "2b", 0, 0.5, 0.2443], ["Ga", "2a", 0, 0, 0.4138], ["Si", "2a", 0, 0, 0.5849], ["Si", "2b", 0, 0.5, 0.6617], ["Si", "2b", 0, 0.5, 0.8287]], "relaxed_in": "r²SCAN", "starting_structure": "a calculated one, made by putting other elements into a structure from the Materials Project or the Crystallography Open Database and relaxing it with the learned potential PET-OMat"}, "ground_state": {"method": "r²SCAN", "program": "dft", "energy_above_hull_meV_per_atom": 0, "magnetic_order": "none"}, "notes_on_the_results": {"notes": ["The free electrons' plasma energy is 4.27 eV (3.8 along a, 5.0 along b and 4.0 along c). The plasmon is given for light polarised along b, where the crystal conducts best. That polarisation's ε₁ first rises through zero at 2.94 eV, but with an ε₂ of 12 that is too damped to count as a plasmon. The lowest zero that is sharp, or has little loss, is the plasmon at 14.14 eV.", "For light polarised along b, the ε₂ of the transitions between bands is already over 1 at 0.3 eV, the lowest energy that is looked at, so no onset is given. A clear window, in which it stays under 1 just above the plasmon, is looked for only where the plasmon lies under 5 eV.", "At 633 nm, by axis, ε is −0.97 + 17i along a, −3.2 + 17i along b and 2.5 + 16i along c. Depending on the polarisation, it reflects 52% along a, 55% along b and 47% along c, a contrast of 8 points.", "The absorption of a small sphere of it in water has no strong, clear peak between 0.5 and 5 eV, but rises to 58 μm² per μm³ by 5 eV. The sphere's plasmon needs ε₁ near −3.5 and a small ε₂.", "From 1.74 eV to 2.94 eV, ε₁ is negative for one polarisation and positive for another, and that is the widest of several such stretches. But to count as hyperbolic it has to be larger in size than ε₂ in both, and no such range is 0.05 eV wide. Within that stretch it comes nearest at 2.20 eV, where ε is −0.33 + 15i along a, −3.3 + 16i along b and 3.8 + 15i along c."]}, "run_times": {"this_property": ["r²SCAN single point with independent-particle optics (6 atoms, 480 k-points, 63 empty bands, k·p interpolation between the k-points): 25 min on 4 vCPUs (AMD EPYC)."]}}